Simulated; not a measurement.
{"formula": "CaIrP", "space_group": "I4_1md", "property": "electric field gradients and quadrupole couplings", "method": {"name": "r²SCAN", "program": "dft", "known_error": "These runs use's own PAW data, which differ from the ground state's."}, "notes": ["The gradients are for atoms at rest. Vzz is the tensor's principal value of largest size. A coupling is the size of eQVzz/h, for the isotope's tabulated quadrupole moment Q (Stone, IAEA, INDC(NDS)-0833, 2021).", "Spin–orbit coupling is left out, which can move the gradients at and beside Ir. In our tests it moved some heavy elements' by next to nothing, and Bi's in Bi₂Se₃ by over half."], "caution": "Some of these results are doubtful; see the notes after them.", "values": {"sites": {"Ca": {"Vzz_1e21_V_per_m2": 1.33, "asymmetry": 0.93, "isotope": "43Ca", "quadrupole_coupling_size_MHz": 1.31, "highest_NQR_line_MHz": 0.255}, "Ir": {"Vzz_1e21_V_per_m2": -24.1, "asymmetry": 0.92, "Vzz_axis": "at right angles to c", "isotope": "191Ir", "quadrupole_coupling_size_MHz": 476, "highest_NQR_line_MHz": 270}, "P": {"Vzz_1e21_V_per_m2": 2.3, "asymmetry": 0.38}}}, "structure": {"cell": {"a": 4.162, "c": 13.241}, "sites": [["Ca", "4a", 0, 0, 0], ["Ir", "4a", 0, 0, 0.413], ["P", "4a", 0, 0, 0.585]], "relaxed_in": "r²SCAN", "starting_structure": "a calculated one, made by putting other elements into a structure from the Materials Project or the Crystallography Open Database and relaxing it with the learned potential PET-OMat"}, "ground_state": {"method": "r²SCAN", "program": "dft", "energy_above_hull_meV_per_atom": 62, "magnetic_order": "none"}, "notes_on_the_results": {"notes": ["By Löwdin's projections in the DFT code, Ir's d orbitals hold 8.18 electrons, and dxy + dx²−y² − (dxz + dyz)/2 − dz² is +0.19, with z along the axis of Vzz. These counts move charge from anions to cations, so they compare only between sites with like neighbours, and to about 0.03 electron. A positive imbalance makes Vzz more positive, but uneven p orbitals, which aren't counted, often outweigh it.", "The gradient at Ir is less sure than the known error says.", "At Ca and P, a coarser mesh of k-points may change the gradient by up to a quarter, or by 0.04 × 10²¹ V/m² where it is small.", "Where the asymmetry is near 1, Vzz's sign and axis say little.", "The remaining notes are on the crystal's structure and ground state.", "The crystal lies 62 meV per atom above another structure of this formula, one built by analogy with a form of SrIrP, in space group P2_13."]}, "run_times": {"this_property": ["r²SCAN single point with electric field gradients (6 atoms, 4,000 k-points): 76 s on 4 vCPUs (Intel Xeon).", "r²SCAN single point with electric field gradients on a coarser k-mesh as a check (6 atoms, 1,728 k-points): 22 s on 4 vCPUs (Intel Xeon).", "r²SCAN single point (6 atoms, 800 k-points): 25 s on 4 vCPUs (Intel Xeon).", "Together these used 8.2 vCPU-minutes."]}}